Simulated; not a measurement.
{"formula": "YNi", "space_group": "Pnma", "property": "relaxed structure and ground state", "method": {"name": "PBE+D3", "program": "dft", "in_general": "The crystal is relaxed with density functional theory in a plane-wave PAW code, using PBE+D3, with spin. That is PBE, a GGA functional, with the D3(BJ) correction for dispersion forces. DFT starts from a learned potential's guess (PET-MAD or PET-OMat) where that lies near the starting structure, and from the starting structure too where the guess goes far. A few collinear magnetic orders are tried wherever a moment survives, and the relaxation keeps the starting symmetry unless such an order lowers it. All this is at 0 K, for perfectly ordered crystals, without zero-point energy, spin–orbit coupling or a Hubbard U."}, "structure": {"cell": {"a": 6.975, "b": 4.155, "c": 5.376}, "sites": [["Y", "4c", 0.1799, 0.25, 0.1326], ["Ni", "4c", 0.0368, 0.25, 0.6266]], "relaxed_in": "PBE+D3", "starting_structure": "a measured one from the Crystallography Open Database", "before_relaxation": {"space_group": "Pnma", "cell": {"a": 7.156, "b": 4.124, "c": 5.515}, "sites": [["Y", "4c", 0.1798, 0.25, 0.1325], ["Ni", "4c", 0.0357, 0.25, 0.6233]]}}, "values": {"volume_Å3_per_atom": 19.48, "density_g_per_cm3": 6.29, "formation_energy_eV_per_atom": -0.429, "band_gap_eV": 0.0, "magnetic_order": "none"}, "measured": ["Measured at an unlisted temperature: a = 7.156 Å, b = 4.124 Å and c = 5.515 Å (Klepp and Parthé, Acta Crystallographica B 36, 3093, 1980; COD 2106095). The relaxed volume is 4.3% smaller. In the measured cell, the relaxed fractional coordinates put every atom within 0.02 Å of its measured place."], "notes_on_the_results": {"notes": ["Relaxed YNi: space group Pnma, 8 atoms in the primitive cell, 19.48 Å³ per atom, 6.29 g/cm³", "Neighbours: Y has 7 Ni at 2.84 to 2.90 Å and 6 Y (4 at 3.54 and 2 at 3.56 Å). Ni has 2 Ni at 2.54 Å (110° apart) and 7 Y at 2.84 to 2.90 Å.", "Formation energy: −0.429 eV per atom, from hcp Y (space group P6_3/mmc) and ferromagnetic fcc Ni (space group Fm-3m).", "Magnetism: no moments. No lower state came from starting with parallel or opposed spins.", "Band gap (PBE+D3): none, so it is a metal. The density of states at the Fermi level, averaged over about 0.1 eV, is 0.78 per eV per atom."]}, "run_times": {"this_calculation": ["PBE+D3 single point, 10 runs (8 atoms): from 8 s (72 k-points, spin-polarised) to 25 s (210 k-points, spin-polarised, light settings) on 4 vCPUs (Intel Xeon), summing to 2.6 min.", "PBE+D3 single point, 2 runs (16 atoms, 128 k-points, spin-polarised, light settings): 13 to 17 s each on 16 vCPUs (AMD EPYC).", "PBE+D3 relaxation (8 atoms, 240 k-points, 6 steps): 18 s on 4 vCPUs (Intel Xeon).", "PBE+D3 single point with band energies (8 atoms, 280 k-points, bands at 261 k-points): 14 s on 4 vCPUs (Intel Xeon).", "s-dftd3, D3 dispersion energies at several volumes (8 atoms): 1 s on 4 vCPUs (AMD EPYC).", "Together these used 20 vCPU-minutes."]}}